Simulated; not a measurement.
{"formula": "Mn4Rh2As3", "space_group": "Amm2", "property": "electric field gradients and quadrupole couplings", "method": {"name": "r²SCAN", "program": "dft", "known_error": "In our tests on 74 crystals, none a known magnet or with a U, 83 quadrupole couplings lay typically 10% from the measured ones, but small ones can be far off, and in four salts with nearly degenerate d orbitals Fe's Mössbauer splittings were mostly 1.6 to 3 times too large."}, "notes": ["The gradients are for atoms at rest. Vzz is the tensor's principal value of largest size. A coupling is the size of eQVzz/h, for the isotope's tabulated quadrupole moment Q (Stone, IAEA, INDC(NDS)-0833, 2021). A site's number counts its element's sites in the structure's order.", "The gradients are those of the magnetic state, whose order, uneven filling of the orbitals or slight distortion can give a site a gradient or an asymmetry that the structure's symmetry forbids. Where it makes a site's atoms differ, the largest is given. An NQR line leaves out the hyperfine field of that order, which would split it.", "The remaining notes are on the crystal's structure and ground state.", "r²SCAN can give a metal moments that are too large, or that the real one lacks, and can choose the wrong order.", "r²SCAN's large moments on Mn made several metals' volumes over 5% too large in our tests."], "caution": "Some of these results are doubtful; see the notes after them.", "values": {"sites": {"Mn1": {"Vzz_1e21_V_per_m2": -0.77, "asymmetry": 0.9, "isotope": "55Mn", "quadrupole_coupling_size_MHz": 6.15, "highest_NQR_line_MHz": 1.65}, "Mn2": {"Vzz_1e21_V_per_m2": 1.89, "asymmetry": 0.08, "isotope": "55Mn", "quadrupole_coupling_size_MHz": 15.1, "highest_NQR_line_MHz": 4.53}, "Mn3": {"Vzz_1e21_V_per_m2": 1.68, "asymmetry": 0.96, "isotope": "55Mn", "quadrupole_coupling_size_MHz": 13.4, "highest_NQR_line_MHz": 3.57}, "Rh": {"Vzz_1e21_V_per_m2": -1.85, "asymmetry": 0.86}, "As1": {"Vzz_1e21_V_per_m2": 5.71, "asymmetry": 0.17, "Vzz_axis": "along b", "isotope": "75As", "quadrupole_coupling_size_MHz": 42.9, "highest_NQR_line_MHz": 21.6}, "As2": {"Vzz_1e21_V_per_m2": -5.19, "asymmetry": 0.34, "Vzz_axis": "towards a neighbouring Mn", "isotope": "75As", "quadrupole_coupling_size_MHz": 39.0, "highest_NQR_line_MHz": 19.9}}}, "structure": {"cell": {"a": 3.715, "b": 11.24, "c": 6.552}, "sites": [["Mn", "2a", 0, 0, 0], ["Mn", "2b", 0.5, 0, 0.3438], ["Mn", "4d", 0, 0.2092, 0.401], ["Rh", "4e", 0.5, 0.1282, 0.7376], ["As", "2a", 0, 0, 0.5965], ["As", "4e", 0.5, 0.1674, 0.1081]], "relaxed_in": "r²SCAN", "starting_structure": "a calculated one, made by putting other elements into a structure from the Materials Project or the Crystallography Open Database and relaxing it with the learned potential PET-OMat"}, "ground_state": {"method": "r²SCAN", "program": "dft", "energy_above_hull_meV_per_atom": 10, "magnetic_order": "ferrimagnetic"}, "notes_on_the_results": {"notes": ["By Löwdin's projections, As1's p orbital along the axis of Vzz holds 1.31 electrons, and the two across it 1.34 each on average; As2's p orbital along the axis of Vzz holds 1.39 electrons, and the two across it 1.35 each on average. These counts move charge from anions to cations, so they compare only between sites with like neighbours, and to about 0.03 electron. In our tests an imbalance of under 0.2 electron followed the gradient poorly.", "At Mn1, Mn2, Mn3 and Rh, a coarser mesh of k-points may change the gradient by up to a quarter, or by 0.04 × 10²¹ V/m² where it is small.", "Where the asymmetry is near 1, Vzz's sign and axis say little."]}, "run_times": {"this_property": ["r²SCAN single point with electric field gradients, 2 runs (9 atoms, spin-polarised): 2.2 min (1,320 k-points) and 3.8 min (2,816 k-points) on 16 vCPUs (AMD EPYC).", "r²SCAN single point (9 atoms, 704 k-points, spin-polarised): 70 s on 16 vCPUs (AMD EPYC).", "Together these used 1.9 vCPU-hours."]}}